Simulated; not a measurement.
{"formula": "Co3Zn4", "space_group": "I4/mmm", "property": "magnetic ground state among collinear orders", "method": {"name": "r²SCAN", "program": "dft", "known_error": "On metals of V to Ni other than oxides and halides in our tests, it told rightly whether a magnet has a net moment or is an antiferromagnet in 82 of 96, made strong magnets' net moments 14% too large on average, and gave moments to 13 of 22 that have no magnetic order. Its competing phases and elements may have used any of our builds. Put on one zero, their energies agreed within 0.13 meV per atom in nine of ten, but about one magnetic run in fifty ended in another state."}, "notes": ["The moments are spins alone, and a site's is that within a sphere whose radius is about 0.4 of its atom's shortest bond.", "A label such as Co1 counts that element's sites, in the structure's order.", "Moments that are too large can reverse the polarisation's sign, as they do in iron.", "r²SCAN puts the magnetic metals Cr, Fe and Co too low in energy beside many of their compounds, so one that has been made can seem unstable, most of all where that element is among its competing phases.", "In our tests r²SCAN made most magnetic metals' net moments too large, a few by over half. A weak moment can be several times too large, and even a large one may not be real."], "caution": "Some of these results are doubtful; see the notes after them.", "structure": {"cell": {"a": 2.682, "c": 24.156}, "sites": [["Co", "2a", 0, 0, 0], ["Co", "4e", 0, 0, 0.2792], ["Zn", "4e", 0, 0, 0.1502], ["Zn", "4e", 0, 0, 0.429]], "relaxed_in": "r²SCAN", "starting_structure": "a calculated one from the Alexandria database"}, "values": {"magnetic_order": "ferromagnetic", "kind_of_order_is_decided_in_this_method": true, "net_moment_μB_per_formula_unit": 5.0, "magnetisation_T": 0.67, "site_moments_μB": {"Co1": 1.66, "Co2": 1.82}, "spin_polarisation_at_fermi_level_percent": -30, "list_of_orders": [{"order": "parallel spins", "energy_meV_per_magnetic_atom": 0}, {"order": "spins opposed in none of the Co2–Co2 pairs at 2.38 Å, none of the Co1–Co1 pairs at 2.66 Å and all of the Co1–Co2 pairs at 5.71 Å", "energy_meV_per_magnetic_atom": 18.9}, {"order": "spins opposed in half of the Co2–Co2 pairs at 2.38 Å, half of the Co1–Co1 pairs at 2.66 Å and half of the Co1–Co2 pairs at 5.71 Å", "energy_meV_per_magnetic_atom": 182}, {"order": "spins opposed in all of the Co2–Co2 pairs at 2.38 Å, none of the Co1–Co1 pairs at 2.66 Å and none of the Co1–Co2 pairs at 5.71 Å", "energy_meV_per_magnetic_atom": 186}]}, "ground_state": {"method": "r²SCAN", "program": "dft", "energy_above_hull_meV_per_atom": 70}, "notes_on_the_results": {"notes": ["By their coarse meshes of k-points, the list's energies can be several meV off.", "The polarisation is averaged over about 0.1 eV, and is negative since it favours the minority spin.", "This is the lowest state found from 17 collinear starts. The list's distances and energies, per Co, are from rougher runs with fewer k-points, on one structure close to the final one. With the two compared states relaxed and with the full k-points, the best other state lies 20 meV per Co higher. The list leaves out further states, from +191 up."]}}